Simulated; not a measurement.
{"formula": "Ba6PdPtAu2", "space_group": "R3", "property": "relaxed structure and formation energy", "method": {"name": "r²SCAN", "program": "our DFT code", "known_error": "On alloys and other crystals with few anions or none in our tests, it missed measured formation enthalpies by 0.05 eV per atom and volumes by 1.5% on average. Its competing phases and elements may have used any of our builds. Put on one zero, their energies agreed within 0.13 meV per atom in nine of ten, but about one magnetic run in fifty ended in another state."}, "notes": ["A learned potential took the relaxation's first steps, and DFT finished it. No distortion of lower symmetry was looked for, except any that an order of spins or orbitals brings, so the crystal may be unstable against one.", "The values with spin–orbit coupling rest on a further run, with no atom moved. All the others leave it out. In our tests on six compounds, our DFT code and VASP differed by 0.01 eV per atom on average in the coupling's effect on the formation energy.", "The hull is built from a list of measured and predicted phases of these elements, in the same method. Most of those were relaxed by a learned potential and then loosely by DFT, which in a few left the potential's cell as it was.", "In our tests the cohesive energies of 22 transition metals missed by 0.4 eV per atom on average, and a compound carries its elements' errors in proportion.", "The states at the Fermi level are averaged over about 0.1 eV.", "A label such as Ba1 counts that element's sites, in the structure's order.", "The formation energy is relative to bcc Ba, fcc Pd (ferromagnetic in r²SCAN, unlike the real metal; the moments lower that metal by about 10 meV per Pd atom), fcc Pt and fcc Au.", "Our list of phases has no other structure of this formula, so none was compared."], "values": {"formation_energy_eV_per_atom": -0.635, "energy_above_hull_meV_per_atom": 33, "cohesive_energy_eV_per_atom": 3.52, "band_gap_eV": 0.0, "states_at_fermi_level_per_eV_per_atom": 0.47, "unenhanced_sommerfeld_coefficient_mJ_per_K2_per_mol_of_atoms": 1.1, "density_g_per_cm3": 6.04, "volume_Å3_per_atom": 41.78, "magnetic_order": "none", "formation_energy_with_spin_orbit_eV_per_atom": -0.613, "band_gap_with_spin_orbit_eV": 0.0, "states_at_fermi_level_with_spin_orbit_per_eV_per_atom": 0.46, "dimensions_of_bonding": 3, "is_polar": true, "nearest_neighbours_Å": {"Ba–Pt": 3.16, "Ba–Pd": 3.22, "Ba–Au": 3.29}, "neighbours": {"Ba1": "1 Pt at 3.16 Å, 1 Pd at 3.24 Å and 2 Au at 3.29 and 3.30 Å", "Ba2": "1 Pt at 3.19 Å, 1 Pd at 3.22 Å and 2 Au at 3.30 and 3.31 Å", "Pd": "6 Ba (3 at 3.22 and 3 at 3.24 Å) [octahedron]", "Pt": "6 Ba (3 at 3.16 and 3 at 3.19 Å) [octahedron]", "Au1": "6 Ba (3 at 3.29 and 3 at 3.30 Å) [octahedron, angles 86 to 97°]", "Au2": "6 Ba (3 at 3.30 and 3 at 3.31 Å) [octahedron, angles 83 to 97°]"}, "lowest_mixture_of_other_formulas": [{"formula": "BaAu", "space_group": "Pnma", "share_of_atoms": 0.4, "formation_energy_eV_per_atom": -0.789, "structure_is_from": "the Materials Project"}, {"formula": "Ba2Pd", "space_group": "R3m", "share_of_atoms": 0.3, "formation_energy_eV_per_atom": -0.452, "structure_is_from": "OQMD"}, {"formula": "Ba2Pt", "space_group": "R-3m", "share_of_atoms": 0.3, "formation_energy_eV_per_atom": -0.723, "structure_is_from": "Alexandria"}], "energy_above_that_mixture_meV_per_atom": 33}, "structure": {"cell": {"a": 8.024, "c": 22.482}, "sites": [["Ba", "9b", 0.0024, 0.3561, 0], ["Ba", "9b", 0.0101, 0.6506, 0.4984], ["Pd", "3a", 0, 0, 0.246], ["Pt", "3a", 0, 0, 0.7457], ["Au", "3a", 0, 0, 0.4241], ["Au", "3a", 0, 0, 0.9262]], "relaxed_in": "r²SCAN", "before_relaxation": {"source": "a calculated one from the Alexandria database", "space_group": "R3", "cell": {"a": 8.114, "c": 22.579}, "sites": [["Ba", "9b", 0.0033, 0.3567, 0], ["Ba", "9b", 0.0105, 0.6502, 0.4984], ["Pd", "3a", 0, 0, 0.2457], ["Pt", "3a", 0, 0, 0.7454], ["Au", "3a", 0, 0, 0.4251], ["Au", "3a", 0, 0, 0.9269]]}}, "notes_on_the_results": {"notes": ["No lower state came from starting with parallel spins."]}, "run_times": {"relaxation_and_ground_state": ["The learned potential PET-MAD, first guess at the structure, which DFT may not use (10 atoms): 13 s on 4 vCPUs (Intel Xeon).", "Our DFT code, r²SCAN single point, 2 runs (10 atoms): 17 s (98 k-points, light settings) and 23 s (25 k-points, spin-polarised) on 4 vCPUs (AMD EPYC).", "Our DFT code, r²SCAN single point, 2 runs (10 atoms, 98 k-points, spin-polarised, light settings): 13 to 15 s each on 16 vCPUs (AMD EPYC).", "Our DFT code, r²SCAN relaxation, 2 runs (10 atoms): 15 s (100 k-points, 5 steps) and 16 s (6×6×6 k-mesh, 2 steps) on 16 vCPUs (AMD EPYC).", "Our DFT code, r²SCAN single point with band energies (10 atoms, 5×5×5 k-mesh, bands at 90 k-points): 21 s on 16 vCPUs (AMD EPYC).", "Our DFT code, r²SCAN single point with density of states (10 atoms, 4×4×4 k-mesh, 8×8×8 k-mesh for the density of states): 14 s on 16 vCPUs (AMD EPYC).", "Our DFT code, r²SCAN+SOC single point with density of states (10 atoms, 4×4×4 k-mesh, 8×8×8 k-mesh for the density of states): 60 s on 16 vCPUs (AMD EPYC).", "Together these used 45 vCPU-minutes."]}}